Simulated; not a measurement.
{"formula": "Mn23C6", "space_group": "Fm-3m", "property": "dilute substitutional solute", "of": {"solute": "Cu"}, "method": {"name": "r²SCAN supercell, relaxed in a fixed cell and corrected for its strain", "program": "dft", "known_error": "In pure non-magnetic metals, plain r²SCAN missed 22 measured heats of solution by 0.13 eV on average and up to 0.5, 32 changes of volume by 0.6 Å³ and up to 3.8, with transition metals' the worst, and 18 bindings with a vacancy by 0.07 eV and up to 0.2, and all three heats at saturation were 0.3 to 0.7 eV too high; no compound was checked; no magnet was checked in this functional."}, "notes": ["An element's sites are numbered in the order in which the structure lists them.", "The remaining notes are on the crystal's structure and ground state.", "A non-collinear magnetic order, of which none was calculated, may be lower.", "r²SCAN can give a metal moments that are too large, or that the real one lacks, and can choose the wrong order.", "r²SCAN's large moments on Mn made several metals' volumes over 5% too large in our tests."], "caution": "The crystal's structure or ground state is in some doubt; see the notes after the results.", "values": {"replaces": "Mn", "site": ["Mn", "4a", 0, 0, 0], "heat_of_solution_from_its_element_eV": -0.51, "chemical_potential_of_the_replaced_atom_for_that_heat_from_its_element_eV": -0.07, "heat_of_solution_at_saturation_eV": -0.31, "change_of_volume_Å3_per_solute_atom": 0.2}, "structure": {"cell": {"a": 10.651}, "sites": [["Mn", "4a", 0, 0, 0], ["Mn", "8c", 0.25, 0.25, 0.25], ["Mn", "32f", 0.384, 0.384, 0.384], ["Mn", "48h", 0, 0.1687, 0.1687], ["C", "24e", 0.2832, 0, 0]], "relaxed_in": "r²SCAN", "starting_structure": "a measured one from the Crystallography Open Database"}, "ground_state": {"method": "r²SCAN", "program": "dft", "energy_above_hull_meV_per_atom": 94, "magnetic_order": "ferrimagnetic", "kind_of_order_is_decided_in_this_method": false}, "notes_on_the_results": {"notes": ["One atom of Cu took the place of one of Mn or C in a ferrimagnetic supercell of 116 atoms that repeats every 10.6 Å, and the atoms were relaxed in the fixed cell. Each of eight unlike sites was calculated.", "Its heat of solution on Mn1 is −0.51 eV, counted from fcc Cu (space group Fm-3m), so dissolving it gives off heat. By these energies the host lies above a mixture of other phases, and so can't grow in equilibrium. The conditions that those would set stand in for its growth, with a chemical potential, counted from the element at 0 K, of −0.07 eV for Mn. The heat would be 0.53 eV on Mn4, 0.64 eV on Mn4, 0.74 eV on Mn2, 0.76 eV on Mn4, 0.83 eV on Mn3, 2.40 eV on C and 2.50 eV on C. At saturation the heat on Mn1 is −0.31 eV, with chemical potentials, counted from the elements at 0 K, of −0.21 eV for Cu and −0.07 eV for Mn, in equilibrium with solid Mn₄C from our own calculations, solid Mn₂C (structure by analogy) and solid Mn₂Cu from our own calculations. That heat depends on how stable solid Mn₄C, solid Mn₂C and solid Mn₂Cu really are, for which only a predicted structure was used. With little or no cost even then, it may dissolve far beyond the dilute limit, or form a compound that isn't listed. The host lies 94 meV per atom above its competing phases of other formulas, and is taken as level with them for the chemical potentials, which is a convention: setting them by the host and some of those phases could move a heat by many times that much.", "With the Cu on Mn1, relaxing moves the nearest atoms: 12 Mn by 0.01 Å inwards on average. The Cu stays on the site, and as nearest neighbours has 12 Mn at 2.48 to 2.56 Å. By the cell's stress and the host's bulk modulus, each atom of Cu would hardly change the crystal's volume, by 0.2 Å³. The Cu has next to no moment. It changes the crystal's net moment by +5.16 μB.", "On Mn4 the Cu would change the volume by +1.3 Å³, has a moment of 0.12 μB along the host's, and has 2 C at 2.26 Å and 10 Mn at 2.41 to 2.67 Å. On Mn4 it would change the volume by +2.5 Å³, has next to no moment, and has 2 C at 2.29 Å and 10 Mn at 2.45 to 2.64 Å. On Mn2 it would change the volume by +0.9 Å³, has a moment of 0.18 μB along the host's, and has 16 Mn at 2.48 to 2.99 Å. On Mn4 it would change the volume by +2.9 Å³, has next to no moment, and has 2 C at 2.20 to 2.34 Å and 6 Mn at 2.40 to 2.61 Å. On C it would change the volume by +19.8 Å³, has a moment of 0.21 μB along the host's, and has 8 Mn at 2.29 to 2.34 Å.", "No site between the atoms was calculated. Each cell was relaxed again after the Cu had been pushed 0.3 Å off its place, so that no symmetry could hold it. That gained no more than 0.02 eV. A lower form may still have been missed. Zero-point motion and the entropy of vibrations are left out.", "The remaining notes are on the crystal's structure and ground state.", "The magnetic order is undecided, since the lowest states are too close to rank with confidence.", "In its magnetic order, a distortion strains the crystal by up to 0.4% and shifts atoms by up to 0.10 Å, which is averaged out in the structure that is given."]}, "run_times": {"this_property": ["Choice of a supercell, 2 runs: 1 s each on 16 vCPUs (Intel Xeon).", "r²SCAN single point, 22 runs (spin-polarised): from 69 s (29 atoms, 8×8×8 k-mesh) to 13 min (116 atoms, 128 k-points) on 16 vCPUs (AMD EPYC), summing to 1.8 h.", "r²SCAN single point, 5 runs (116 atoms, 128 k-points, spin-polarised): 12 to 24 min each on 32 vCPUs (Intel Xeon), summing to 81 min.", "r²SCAN relaxation in a fixed cell, 24 runs (116 atoms, 3×3×3 k-mesh, spin-polarised): from 3.8 min (6 steps) to 16 min (7 steps) on 16 vCPUs (AMD EPYC), summing to 3.8 h.", "Together these used 133 vCPU-hours.", "Its runs, timed or not, include those on the perfect crystal, but not any shared ones behind its elements' energies and its competing phases."]}}